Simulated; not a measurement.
{"formula": "LiZnPO4", "space_group": "Cc", "property": "the electronic and static permittivities, Born charges and optical vibrations at Γ", "method": {"name": "the dielectric response, starting from the crystal as relaxed in HSE06", "program": "our DFT code", "run_in": "HSE06", "as_run": ["Our DFT code calculated the response to a field and the vibrations at Γ by perturbation theory in HSE06, for the relaxed crystal. The force constants come from a coarser k-mesh than usual, and are corrected by the change that r²SCAN shows between the two."], "by_quantity": ["birefringence: HSE06, of the electrons alone, at long wavelengths; in size", "refractive index: HSE06, of the electrons alone, at long wavelengths"], "in_general": "Perturbation theory gives the electronic permittivity and, except in most magnets, the Born charges. Where it can't take the ground state's functional, another stands in. Harmonic vibrations give the ions' part. Against measurements, r²SCAN's electronic permittivity was typically 5% off (HSE06's 2%), at worst 31% high or 66% low, and the top frequency 3%. Across 120 crystals, r²SCAN's static permittivity was typically 4% off below 20, and 21% above. Our DFT code gives the electrons' response and force constants. A repeat uses VASP. Our own scripts take slopes where runs give only forces or Berry phases, impose symmetry and sum rules, find the modes, and apply Gonze and Lee's formulas."}, "notes": ["Our DFT code calculated the response to a field and the vibrations at Γ by perturbation theory in HSE06, for the relaxed crystal. The force constants come from a coarser k-mesh than usual, and are corrected by the change that r²SCAN shows between the two."], "values": {"electronic_permittivity": 2.46, "static_permittivity": 5.5, "refractive_index": 1.57, "birefringence": 0.009, "lowest_optical_vibration_at_Γ_in_cm⁻¹": 51, "highest_vibration_at_Γ_without_the_longitudinal_shift_in_cm⁻¹": 1148, "highest_vibration_at_Γ_with_the_longitudinal_shift_in_cm⁻¹": 1160}, "structure": {"cell": {"a": 17.319, "b": 9.785, "c": 17.212, "beta": 111}, "sites": [["Li", "4a", 0, 0.0288, 0], ["Li", "4a", 0.0274, 0.4418, 0.498], ["Li", "4a", 0.0338, 0.3177, 0.7478], ["Li", "4a", 0.0654, 0.2141, 0.2497], ["Li", "4a", 0.2461, 0.2815, 0.9979], ["Li", "4a", 0.2809, 0.1955, 0.4986], ["Li", "4a", 0.2843, 0.0681, 0.7485], ["Li", "4a", 0.3148, 0.4633, 0.2495], ["Zn", "4a", 0.1219, 0.216, 0.623], ["Zn", "4a", 0.154, 0.3145, 0.1236], ["Zn", "4a", 0.1601, 0.4404, 0.3732], ["Zn", "4a", 0.1856, 0.0303, 0.8725], ["Zn", "4a", 0.3724, 0.0331, 0.1227], ["Zn", "4a", 0.4032, 0.4331, 0.6238], ["Zn", "4a", 0.4077, 0.307, 0.873], ["Zn", "4a", 0.4386, 0.2179, 0.3737], ["P", "4a", 0.1902, 0.0287, 0.0607], ["P", "4a", 0.217, 0.4413, 0.5618], ["P", "4a", 0.2188, 0.3079, 0.8102], ["P", "4a", 0.2486, 0.2191, 0.3118], ["P", "4a", 0.4379, 0.2798, 0.0604], ["P", "4a", 0.4688, 0.192, 0.5624], ["P", "4a", 0.4708, 0.0584, 0.8101], ["P", "4a", 0.4966, 0.4705, 0.3118], ["O", "4a", 0.0089, 0.1846, 0.824], ["O", "4a", 0.0158, 0.254, 0.6366], ["O", "4a", 0.0442, 0.4007, 0.0767], ["O", "4a", 0.0494, 0.3565, 0.3252], ["O", "4a", 0.0742, 0.0317, 0.3018], ["O", "4a", 0.1136, 0.0358, 0.571], ["O", "4a", 0.1396, 0.3543, 0.5493], ["O", "4a", 0.1456, 0.406, 0.7946], ["O", "4a", 0.1712, 0.2536, 0.2356], ["O", "4a", 0.176, 0.1835, 0.0477], ["O", "4a", 0.2001, 0.4708, 0.9831], ["O", "4a", 0.2081, 0.0322, 0.4865], ["O", "4a", 0.2029, 0.2121, 0.7353], ["O", "4a", 0.2289, 0.2171, 0.8864], ["O", "4a", 0.2348, 0.4616, 0.1366], ["O", "4a", 0.2346, 0.2819, 0.3879], ["O", "4a", 0.2587, 0.0637, 0.3242], ["O", "4a", 0.2671, -0.0012, 0.1388], ["O", "4a", 0.2927, 0.3493, 0.5763], ["O", "4a", 0.2979, 0.3919, 0.8258], ["O", "4a", 0.3264, 0.2776, 0.3009], ["O", "4a", 0.3618, 0.2157, 0.0717], ["O", "4a", 0.3911, 0.1049, 0.5484], ["O", "4a", 0.3967, 0.1546, 0.7949], ["O", "4a", 0.4197, 0.4969, 0.7348], ["O", "4a", 0.4259, 0.4351, 0.0489], ["O", "4a", 0.4521, 0.2218, 0.9833], ["O", "4a", 0.4541, 0.0375, 0.2351], ["O", "4a", 0.4548, 0.2837, 0.4859], ["O", "4a", 0.4834, 0.0314, 0.3874], ["O", "4a", 0.4803, 0.4678, 0.8868], ["O", "4a", 0.485, 0.2868, 0.638]], "relaxed_in": "HSE06", "starting_structure": "a measured one from the Crystallography Open Database"}, "notes_on_the_results": {"notes": ["Electronic permittivity ε∞, with the ions held: 2.46 along b, and from 2.45 to 2.48 in the plane of a and c, with a mean of 2.46. Well below the gap and above the vibrations, the mean gives a refractive index of 1.570, and the birefringence is 0.009.", "Born charges in e, as means over directions, with their range over an element's sites: Li +1.07 to +1.08, Zn +2.12 to +2.14, P +3.31 to +3.33, O −1.66 to −1.60.", "Static permittivity, with the ions free and the cell held: 5.59 along b, and from 5.28 to 5.73 in the plane of a and c, with a mean of 5.53. Of the 3.07 that the ions add to the mean, 0.12 comes from the vibration at 1019 cm⁻¹ (kinetic energy 61% O and 39% P). The lowest vibration that adds 0.1 or more is at 165 cm⁻¹ (66% O and 23% Zn), and adds 0.11. The polar vibrations' mean frequency, weighted by what each adds and taken over inverse squares, is 264 cm⁻¹. That leaves out those under 114 cm⁻¹, which together add only 0.10.", "Optical vibrations at Γ, without the longitudinal shift, run from 51 to 1148 cm⁻¹, and number 333. The lowest one's kinetic energy is 43% Zn, 36% O and 18% P, and the highest one's 57% O and 43% P. With the field that a long polar wave brings, the highest frequency in any direction is 1160 cm⁻¹."]}, "run_times": {"this_calculation": ["Our DFT code, HSE06 DFPT Γ-point phonons with their ground state (112 atoms, 3 k-points): 5.0 h on 32 vCPUs (Intel Xeon).", "Our DFT code, r²SCAN DFPT Γ-point phonons with their ground state, 2 runs (112 atoms): 17 min (3 k-points) and 73 min (15 k-points) on 16 vCPUs (AMD EPYC).", "Our DFT code, HSE06 single point (112 atoms, 3 k-points): 4.0 min on 16 vCPUs (Intel Xeon).", "Our DFT code, HSE06 DFPT permittivity and Born charges with their ground state (112 atoms, 3 k-points): 46 min on 32 vCPUs (AMD EPYC).", "Together these used 210 vCPU-hours."]}}